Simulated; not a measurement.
{"formula": "CuCr2O7·2H2O", "space_group": "P2_1/c", "property": "Bader charges", "method": {"name": "r²SCAN+U+rVV10 (U = 3 eV on Cu and 1 eV on Cr), with Bader's analysis of the density", "program": "our DFT code", "known_error": "In our tests on over 100 crystals, our DFT code's and VASP's mean charges of an element differed by 0.01 e in the median, and by about 0.3 e at most, in perchlorates, where our DFT code's match a calculation with all the electrons."}, "notes": ["Sites are numbered by element in the order of the structure's list, and are given only where an element's atoms differ by 0.05 e or more.", "A Bader charge is not an oxidation state: in a salt it's usually smaller, and in an alloy it also counts how the atoms share the space.", "Our own script averages the atoms' charges, and gives any maximum of the density on a bond between two like atoms of a non-metal or metalloid to those atoms.", "The remaining notes are on the crystal's structure and ground state.", "In our tests on ten oxides and oxychlorides of divalent Cu, the gap in r²SCAN with a U missed measured ones by 0.4 eV on average, and was from 1.0 too narrow to 0.4 too wide.", "r²SCAN+U+rVV10 can choose the wrong magnetic order, or give one to a crystal that really has none."], "caution": "The crystal's structure or ground state is in some doubt; see the notes after the results.", "structure": {"cell": {"a": 7.239, "b": 7.487, "c": 13.075, "beta": 106.37}, "sites": [["Cu", "4e", 0.1746, 0.1345, 0.3811], ["Cr", "4e", 0.2931, 0.5134, 0.2816], ["Cr", "4e", 0.3212, 0.7467, 0.4874], ["O", "4e", 0.1516, 0.1226, 0.8248], ["O", "4e", 0.1492, 0.6077, 0.9311], ["O", "4e", 0.1614, 0.6316, 0.1868], ["O", "4e", 0.1756, 0.2215, 0.5216], ["O", "4e", 0.1942, 0.0456, 0.2438], ["O", "4e", 0.2287, 0.591, 0.5396], ["O", "4e", 0.4102, 0.6514, 0.389], ["O", "4e", 0.4529, 0.0916, 0.7445], ["O", "4e", 0.4989, 0.6614, 0.0716], ["H", "4e", 0.0642, 0.1812, 0.5444], ["H", "4e", 0.0937, 0.5423, 0.7128], ["H", "4e", 0.1864, 0.1491, 0.0315], ["H", "4e", 0.3187, -0.0102, 0.2476]], "relaxed_in": "r²SCAN+U+rVV10 (U = 3 eV on Cu and 1 eV on Cr)", "starting_structure": "a measured one from the Crystallography Open Database"}, "values": {"mean_charges_e": {"Cu": 1.36, "Cr": 2.2, "O": -0.93, "H": 0.65}, "charges_of_unlike_sites_e": {"O1": -0.93, "O2": -0.95, "O3": -0.81, "O4": -1.19, "O5": -1.2, "O6": -0.78, "O7": -0.96, "O8": -0.74, "O9": -0.79}, "mean_basin_volumes_Å3": {"Cu": 9.0, "Cr": 7.2, "O": 15.5, "H": 1.7}}, "ground_state": {"method": "r²SCAN+U+rVV10", "program": "our DFT code", "energy_above_hull_meV_per_atom": 12, "magnetic_order": "ferromagnetic", "kind_of_order_is_decided_in_this_method": false}, "notes_on_the_results": {"notes": ["The remaining notes are on the crystal's structure and ground state.", "Its volume ends 6% smaller than in the measured structure from which it began. The calculation leaves out thermal and zero-point expansion.", "The magnetic order is undecided, since the lowest states are too close to rank with confidence."]}, "run_times": {"this_property": ["Our DFT code, r²SCAN+U+rVV10 single point with Bader charges (64 atoms, 72 k-points, spin-polarised): 2.7 min on 16 vCPUs (AMD EPYC)."]}}